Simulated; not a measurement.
{"formula": "Rh2CuAl4", "space_group": "P4/mmm", "property": "Bader charges", "method": {"name": "r²SCAN, with Bader's analysis of the density", "program": "our DFT code", "known_error": "In our tests on over 100 crystals, our DFT code's and VASP's mean charges of an element differed by 0.01 e in the median, and by about 0.3 e at most, in perchlorates, where our DFT code's match a calculation with all the electrons."}, "notes": ["Sites are numbered by element in the order of the structure's list, and are given only where an element's atoms differ by 0.05 e or more.", "A Bader charge is not an oxidation state: in a salt it's usually smaller, and in an alloy it also counts how the atoms share the space.", "Our own script averages the atoms' charges, and gives any maximum of the density on a bond between two like atoms of a non-metal or metalloid to those atoms.", "Electrons between the atoms, as in an electride, count as an atom's unless the density has a maximum there."], "values": {"mean_charges_e": {"Rh": -3.33, "Cu": -0.62, "Al": 1.82}, "charges_of_unlike_sites_e": {"Rh1": -3.6, "Rh2": -3.05}, "mean_basin_volumes_Å3": {"Rh": 29.9, "Cu": 14.2, "Al": 7.0}}, "structure": {"cell": {"a": 4.161, "c": 5.896}, "sites": [["Rh", "1a", 0, 0, 0], ["Rh", "1d", 0.5, 0.5, 0.5], ["Cu", "1b", 0, 0, 0.5], ["Al", "4i", 0, 0.5, 0.2406]], "relaxed_in": "r²SCAN", "starting_structure": "a calculated one from the Alexandria database"}, "ground_state": {"method": "r²SCAN", "program": "our DFT code", "energy_above_hull_meV_per_atom": 107, "magnetic_order": "none"}, "run_times": {"this_property": ["Our DFT code, r²SCAN single point with Bader charges (7 atoms, 864 k-points): 24 s on 4 vCPUs (AMD EPYC)."]}}